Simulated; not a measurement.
{"formula": "Ti5RhIr4", "space_group": "P4/mmm", "property": "electric field gradients and quadrupole couplings", "method": {"name": "r²SCAN", "program": "dft", "known_error": "These runs use's own PAW data, which differ from the ground state's."}, "notes": ["The gradients are for atoms at rest. Vzz is the tensor's principal value of largest size. A coupling is the size of eQVzz/h, for the isotope's tabulated quadrupole moment Q (Stone, IAEA, INDC(NDS)-0833, 2021). A site's number counts its element's sites in the structure's order.", "Spin–orbit coupling is left out, which can move the gradients at and beside Ir. In our tests it moved some heavy elements' by next to nothing, and Bi's in Bi₂Se₃ by over half."], "caution": "Some of these results are doubtful; see the notes after them.", "structure": {"cell": {"a": 2.928, "c": 17.303}, "sites": [["Ti", "1a", 0, 0, 0], ["Ti", "2g", 0, 0, 0.2007], ["Ti", "2g", 0, 0, 0.4008], ["Rh", "1d", 0.5, 0.5, 0.5], ["Ir", "2h", 0.5, 0.5, 0.1013], ["Ir", "2h", 0.5, 0.5, 0.3011]], "relaxed_in": "r²SCAN", "starting_structure": "a calculated one from the Alexandria database"}, "values": {"sites": {"Ti1": {"Vzz_1e21_V_per_m2": -0.38, "asymmetry": 0.0, "isotope": "49Ti", "quadrupole_coupling_size_MHz": 2.25, "highest_NQR_line_MHz": 0.482}, "Ti2": {"Vzz_1e21_V_per_m2": 0.01}, "Ti3": {"Vzz_1e21_V_per_m2": -0.63, "asymmetry": 0.0, "isotope": "49Ti", "quadrupole_coupling_size_MHz": 3.77, "highest_NQR_line_MHz": 0.809}, "Rh": {"Vzz_1e21_V_per_m2": 6.01, "asymmetry": 0.0}, "Ir1": {"Vzz_1e21_V_per_m2": 8.09, "asymmetry": 0.0, "Vzz_axis": "along c", "isotope": "191Ir", "quadrupole_coupling_size_MHz": 160, "highest_NQR_line_MHz": 79.8}, "Ir2": {"Vzz_1e21_V_per_m2": 4.42, "asymmetry": 0.0, "Vzz_axis": "along c", "isotope": "191Ir", "quadrupole_coupling_size_MHz": 87.1, "highest_NQR_line_MHz": 43.6}}}, "ground_state": {"method": "r²SCAN", "program": "dft", "energy_above_hull_meV_per_atom": 27, "magnetic_order": "none"}, "notes_on_the_results": {"notes": ["By Löwdin's projections in the DFT code, Ir1's d orbitals hold 8.00 electrons, and dxy + dx²−y² − (dxz + dyz)/2 − dz² is −0.08, with z along the axis of Vzz; Ir2's d orbitals hold 7.99 electrons, and dxy + dx²−y² − (dxz + dyz)/2 − dz² is −0.08, with z along the axis of Vzz. These counts move charge from anions to cations, so they compare only between sites with like neighbours, and to about 0.03 electron. A positive imbalance makes Vzz more positive, but uneven p orbitals, which aren't counted, often outweigh it.", "The gradient at Ir1 and Ir2 is less sure than the known error says.", "At Ti1, Ti2, Ti3 and Rh, a coarser mesh of k-points may change the gradient by up to a quarter, or by 0.04 × 10²¹ V/m² where it is small.", "At Ti2 the asymmetry comes out as 0.00, and 49Ti's coupling and highest NQR line as 0.088 and 0.019 MHz. Only Vzz is given as a value, and it shows only that the gradient is near zero, since in a metal so small a one may be mostly the k-mesh's noise."]}, "run_times": {"this_property": ["r²SCAN single point with electric field gradients (10 atoms, 2,646 k-points): 1.8 min on 4 vCPUs (Intel Xeon).", "r²SCAN single point with electric field gradients on a coarser k-mesh as a check (10 atoms, 1,350 k-points): 47 s on 4 vCPUs (Intel Xeon).", "r²SCAN single point (10 atoms, 576 k-points): 26 s on 4 vCPUs (AMD EPYC).", "Together these used 12 vCPU-minutes."]}}